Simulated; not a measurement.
{"formula": "NaZnPO4", "space_group": "P2_1/c", "property": "point defect", "of": {"defect": "O vacancy", "site": ["O", "4e", 0.3055, 0.6441, 0.087]}, "method": {"name": "HSE06 supercell at one k-point, with the atoms held where r²SCAN left them after a search in PBEsol, and corrected for its size", "program": "VASP 6.6.1, with our DFT code for the band gap and the permittivities, and pydefect 0.10.1 for the correction", "known_error": "Seven anion vacancies' levels were 0.5 eV from measured ones on average."}, "notes": ["Only the nearest neighbours are listed, so longer bonds may be left out.", "The remaining notes are on the crystal's structure and ground state.", "The gap in r²SCAN is typically 20 to 30% too narrow, by our tests."], "caution": "Some of these results are doubtful; see the notes after them.", "structure": {"cell": {"a": 5.201, "b": 9.957, "c": 8.991, "beta": 124.95}, "sites": [["Na", "4e", 0.2007, 0.1164, 0.4841], ["Zn", "4e", 0.3019, 0.6699, 0.5068], ["P", "4e", 0.4202, 0.0983, 0.2195], ["O", "4e", 0.1126, 0.1265, 0.202], ["O", "4e", 0.3055, 0.6441, 0.087], ["O", "4e", 0.4164, 0.1745, 0.0701], ["O", "4e", 0.4724, 0.553, 0.714]], "relaxed_in": "r²SCAN", "starting_structure": "a calculated one from the Materials Project"}, "values": {"host_band_gap_eV": 5.87, "stable_charges": [2, 0], "further_charges_may_be_stable": true, "transition_levels": [{"charges": "+2/0", "above_valence_band_eV": 2.49, "below_conduction_band_eV": 3.38}]}, "ground_state": {"method": "r²SCAN", "program": "our DFT code", "energy_above_hull_meV_per_atom": 0, "magnetic_order": "none"}, "notes_on_the_results": {"notes": ["Charges from +2 to 0 were calculated, in a supercell of 112 atoms whose images lie 12.4 Å apart. There, at one mean-value k-point, away from Γ, VASP relaxed eight defect structures with PBEsol, and then, with r²SCAN, the best at each charge that the defect held. A relaxation stops, often at its first step in the second functional, once it is predicted to gain under 4 meV more in the first or 8 meV in the second, and that gain is counted. One that runs out of steps may have up to 50 meV left. The size correction (after Kumagai and Oba) uses a static permittivity of 4.7 to 5.8 by axis. Of three sites it is on the one that is lowest at a charge of +2, by 1.32 and 1.44 eV in PBEsol. Its other charges were started only there, and on another site its levels may differ. Of the four sites that O has, only three were calculated.", "VASP then ran HSE06 on three of the defect's structures and on the perfect cell, with the atoms held. Those are the states that were stable in r²SCAN or might become so, and the hybrid hasn't tested any other charge. The valence-band top is the perfect cell's highest level, moved by r²SCAN's step from its k-point to the true top, and the gap of 5.9 eV is HSE06's by our DFT code.", "As the Fermi level rises through the gap, the defect's charge goes from +2 to 0. (+2/0) lies 2.49 eV above the valence-band top and 3.38 eV below the conduction-band bottom. It takes more than one electron at once (negative U), and there the charge +1 lies 0.67 eV higher. No negative state was found to be stable in the gap.", "Counting from the valence-band top, the study from r²SCAN's energies, in the same gap, has (+2/0) at 2.40 eV.", "At a charge of +2, one O atom nearby moves 1.2 Å towards the site, and then has 2 P at 1.66 Å, while one other O atom moves 1.0 Å towards the site. At a charge of 0, its nearest P (at first 1.56 Å away) moves about 0.2 Å inwards.", "No run was made at a negative charge, since the search stops where PBEsol shows no level of the defect's own for more electrons, so such a state isn't ruled out.", "HSE06 often makes so wide a gap too narrow, by a few tenths of an eV or, in the widest, by over 2 eV, so levels may lie further from one edge or both than is given, and one just inside the true gap may be missed.", "Another form of this crystal is 1 meV per atom lower, so this one may be unstable to a distortion that this supercell can't hold."]}, "run_times": {"this_property": ["Our DFT code, r²SCAN single point (28 atoms, 24 k-points): 13 s on 4 vCPUs (AMD EPYC).", "Our DFT code, HSE06 single point with band energies (28 atoms, 12 k-points, bands at 2 k-points): 97 s on 16 vCPUs (AMD EPYC).", "Our DFT code, r²SCAN single point with band energies (28 atoms, 72 k-points, bands at 4 k-points): 10 s on 16 vCPUs (AMD EPYC).", "Our DFT code, r²SCAN DFPT Γ-point phonons, permittivity and Born charges with their ground state (28 atoms, 24 k-points, further k-points of its own for the field's response): 45 s on 16 vCPUs (AMD EPYC).", "pydefect, finite-size charge corrections, 10 runs: 2 to 3 s each on 4 vCPUs (AMD EPYC), summing to 22 s.", "Its runs, timed or not, include those on the perfect crystal, and the semilocal search for the defect's structures."]}}